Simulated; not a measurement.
{"formula": "CuRuTaO6", "space_group": "P4_2nm", "property": "effective masses", "method": {"name": "r²SCAN without spin–orbit coupling or phonons, as the bare bands' conductivity masses, averaged over each edge's carriers at 300 K", "program": "The DFT code and BoltzTraP2 26.3.1", "known_error": "We have no test on magnets, whose masses depend strongly on the functional."}, "notes": ["A carrier's mass is the harmonic mean over directions.", "The distance to the next band is the least at one k-point, among the states within 0.1 eV of the edge.", "Spin–orbit coupling on its heavy atoms can change the masses markedly.", "The moments are held in their order, which a real crystal may have lost at 300 K. Another order, even of nearly the same energy, can halve or double a heavy mass.", "The remaining notes are on the crystal's structure and ground state.", "r²SCAN binds monovalent Cu in oxides too weakly against divalent Cu and the metal, by about 0.1 eV for each Cu atom in our test against measurement. So it makes Cu₂O unstable against CuO and Cu, though the real one is stable.", "The magnetic orders were compared without spin–orbit coupling, which is strong on Ru, and can change which is lowest.", "r²SCAN can choose the wrong magnetic order, or give one to a crystal that really has none."], "caution": "Some of these results are doubtful; see the notes after them.", "structure": {"cell": {"a": 4.665, "c": 8.996}, "sites": [["Cu", "2a", 0, 0, 0], ["Ru", "2a", 0, 0, 0.3338], ["Ta", "2a", 0, 0, 0.6675], ["O", "4c", 0.1909, 0.1909, 0.4984], ["O", "4c", 0.1968, 0.1968, 0.1704], ["O", "4c", 0.2045, 0.2045, 0.8273]], "relaxed_in": "r²SCAN", "starting_structure": "a calculated one from the Alexandria database"}, "values": {"electron_mass_mₑ": 2.8, "electron_masses_by_direction_mₑ": {"in the ab plane": 2.5, "along c": 3.7}, "electron_density_of_states_mass_mₑ": 11, "effective_density_of_conduction_states_at_300_K_per_cm3": 9.8e+20, "distance_to_the_next_conduction_band_of_its_spin_eV": 0.0, "hole_mass_mₑ": 1.5, "hole_masses_by_direction_mₑ": {"in the ab plane": 1.5, "along c": 1.5}, "hole_density_of_states_mass_mₑ": 3.7, "effective_density_of_valence_states_at_300_K_per_cm3": 1.8e+20, "distance_to_the_next_valence_band_of_its_spin_eV": 0.05}, "ground_state": {"method": "r²SCAN", "program": "dft", "energy_above_hull_meV_per_atom": 42, "magnetic_order": "antiferromagnetic"}, "notes_on_the_results": {"notes": ["The gap of these bands, 0.16 eV, is well under HSE06's, 1.40, but HSE06 can overstate the gaps of such compounds, so either may be the nearer.", "The real crystal may be a metal, without these band edges.", "The magnetic cell is twice as large as the crystal's primitive cell. That folds the bands, so the next band can be the same one, brought from another wavevector.", "The remaining notes are on the crystal's structure and ground state.", "The ground state's band edges weren't searched for again with spin–orbit coupling, so its gap with that may be too wide.", "Without a U, the gap in r²SCAN of a compound with moments on an open d shell can be several times too narrow."]}, "run_times": {"this_property": ["r²SCAN single point with band energies, 7 runs (36 atoms, 128 k-points, spin-polarised): from 28 s (bands at 2 k-points) to 4.9 min (bands at 320 k-points) on 16 vCPUs (AMD EPYC), summing to 19 min.", "BoltzTraP2, band interpolation and Boltzmann transport (36 atoms, 14 bands, 542 irreducible k-points): 12 s on 4 vCPUs (Intel Xeon).", "Together these used 5.2 vCPU-hours."]}}